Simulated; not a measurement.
{"formula": "Cd3O2S", "space_group": "Cc", "property": "point defect", "of": {"defect": "S vacancy"}, "method": {"name": "HSE06 supercell at one k-point, with the atoms held where r²SCAN left them after a search in PBEsol, and corrected for its size", "program": "VASP 6.6.1, with our DFT code for the band gap and the permittivities, and pydefect 0.10.1 for the correction", "known_error": "Seven anion vacancies' levels were 0.5 eV from measured ones on average."}, "notes": ["A shallow level's depth isn't the hybrid's own, since the model takes its mass and permittivity from the study in r²SCAN.", "The remaining notes are on the crystal's structure and ground state.", "The gap of an oxide of Zn, Cd, In or tetravalent Sn in r²SCAN is often half the real one."], "caution": "Some of these results are doubtful; see the notes after them.", "values": {"host_band_gap_eV": 1.14, "stable_charges": [2, 1, 0], "further_charges_may_be_stable": true, "transition_levels": [{"charges": "+2/+1", "above_valence_band_eV": 1.09, "below_conduction_band_eV": 0.05, "kind": "shallow donor"}, {"charges": "+1/0", "above_valence_band_eV": 1.13, "below_conduction_band_eV": 0.01, "kind": "shallow donor"}]}, "structure": {"cell": {"a": 6.493, "b": 11.371, "c": 6.449, "beta": 108.76}, "sites": [["Cd", "4a", 0, 0.0804, 0], ["Cd", "4a", 0.0561, 0.2263, 0.5059], ["Cd", "4a", 0.0568, 0.3956, 0.0427], ["O", "4a", 0.4116, 0.2587, 0.6427], ["O", "4a", 0.4101, 0.4185, 0.1387], ["S", "4a", 0.4112, 0.0903, 0.1324]], "relaxed_in": "r²SCAN", "starting_structure": "a calculated one from the Alexandria database"}, "ground_state": {"method": "r²SCAN", "program": "our DFT code", "energy_above_hull_meV_per_atom": 88, "magnetic_order": "none"}, "notes_on_the_results": {"notes": ["Charges from +2 to 0 were calculated, in a supercell of 48 atoms whose images lie 9.9 Å apart. There, at one mean-value k-point, away from Γ, VASP relaxed seven defect structures with PBEsol, and then, with r²SCAN, the best at each charge that the defect held. A relaxation stops, often at its first step in the second functional, once it is predicted to gain under 4 meV more in the first or 8 meV in the second, and that gain is counted. One that runs out of steps may have up to 50 meV left. The size correction (after Kumagai and Oba) uses a static permittivity of 10.9 to 11.1 by axis, from our DFT code's perturbation theory with r²SCAN. That functional gives this crystal a direct gap of only 0.42 eV, so the permittivity is a rough one, from a coarse k-mesh that avoids the points of high symmetry.", "VASP then ran HSE06 on three of the defect's structures and on the perfect cell, with the atoms held. Those are the states that were stable in r²SCAN or might become so, and the hybrid hasn't tested any other charge. The valence-band top is the perfect cell's highest level, moved by r²SCAN's step from its k-point to the true top, and the gap of 1.1 eV is HSE06's by our DFT code.", "As the Fermi level rises through the gap, the defect's charge goes from +2 to +1, then 0. (+2/+1) is shallow: no deeper state of its electron was found, and a hydrogen-like model with a calculated band mass of 0.11 free-electron masses binds it by roughly 0.052 eV. (+1/0) is shallow: no deeper state of its electron was found, and a hydrogen-like model with a calculated band mass of 0.11 free-electron masses binds it by roughly 0.013 eV. No negative state was found to be stable in the gap.", "Counting from the valence-band top, the study from r²SCAN's energies, in the same gap, has (+2/+1) shallow, about 0.052 eV from the conduction-band bottom by a hydrogen-like model; (+1/0) shallow, about 0.013 eV from the conduction-band bottom by a hydrogen-like model.", "At a charge of +2, its 4 nearest Cd (at first 2.51 to 2.55 Å away) move by 0.2 to 0.5 Å outwards.", "In HSE06 some of the charge is in a band at a charge of +1, so that state is left out.", "No run was made at a negative charge, since the search stops where PBEsol shows no level of the defect's own for more electrons, so such a state isn't ruled out.", "These further numbers aren't settled. A state at a charge of +1 isn't counted, since some of the charge is in a band. If it is counted, then by HSE06's own states, at +2, +1 and 0, (+2/+1) lies 0.28 eV inside the conduction band. The energy of so spread an electron depends on the cell. At its one k-point, the perfect crystal's lowest empty level lies 1.06 eV above the conduction-band bottom, and the electron gains up to 0.15 eV by exchange with itself.", "The study in r²SCAN has these doubts, which the hybrid hasn't tested. With the Fermi level at the valence-band top, Cd on S's site and a distant vacancy of Cd together cost 1.4 eV less, so there this vacancy may turn into such a pair."]}, "run_times": {"this_property": ["Our DFT code, r²SCAN single point (12 atoms, 36 k-points): 7 s on 4 vCPUs (AMD EPYC 9R45).", "Our DFT code, HSE06 single point (12 atoms, 80 k-points): 84 s on 16 vCPUs (Intel Xeon).", "Our DFT code, r²SCAN single point with band energies (12 atoms, 100 k-points, bands at 4 k-points): 21 s on 4 vCPUs (Intel Xeon 6975P-C).", "Our DFT code, r²SCAN DFPT permittivity and Born charges with their ground state (12 atoms, 36 k-points): 15 min on 4 vCPUs (Intel Xeon Platinum 8488C).", "Our DFT code, r²SCAN DFPT Γ-point phonons with their ground state (12 atoms, 36 k-points): 75 min on 4 vCPUs (Intel Xeon 6975P-C).", "pydefect, finite-size charge corrections, 7 runs: 2 to 3 s each on 4 vCPUs, summing to 16 s.", "Its runs, timed or not, include those on the perfect crystal, and the semilocal search for the defect's structures."]}}